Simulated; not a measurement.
{"formula": "ScVO4", "space_group": "I4_1/amd", "property": "Seebeck coefficient against doping and temperature", "of": {"carriers": "electrons"}, "method": {"name": "Boltzmann equation at a constant relaxation time, on HSE06's bands with spin–orbit coupling, as our own script fitted them to its levels and r²SCAN's", "program": "The DFT code and BoltzTraP2 26.3.1", "known_error": "In our only tests with gaps over 1 eV in r²SCAN, on three oxides and TiCoSb, whose gaps reach 2.2 eV, it fell short of all 14 measured coefficients, typically by a third."}, "notes": ["BoltzTraP2 interpolated the bands from 81 k-points that symmetry leaves distinct, and misses further points near the edges by about 1 meV.", "Each mass is that of one parabolic band with as many electrons and the same conductivity or Seebeck coefficient.", "The values without an axis are for grains of all orientations side by side.", "While one sign of carrier conducts, the coefficient depends on how the relaxation time changes with energy, and not on its length. The second set of values has scattering in proportion to the density of states, which in doped crystals missed measurements by more, nearly always falling short, and sometimes had the wrong sign.", "The highest power factor is sought among the dopings of 10¹⁷ to 10²¹ per cm³ that give the coefficient the carriers' own sign, and leave the Fermi level within 0.5 eV of the gap.", "Doping only moves the Fermi level in the static crystal's bands, which is crude at 10²¹ per cm³. Phonon drag and polarons are left out, and whether the crystal can be so doped or so heated isn't calculated.", "The remaining notes are on the crystal's structure and ground state.", "In our tests on thirteen oxides of pentavalent V, the gap in r²SCAN was from 13% narrower than the measured one to 30% wider, and more often wider."], "values": {"net_doping_per_cm3": [1e+18, 1e+19, 1e+20, 1e+21], "seebeck_coefficient_microvolt_per_K": {"300 K": [-504, -308, -132, -35], "600 K": [-595, -398, -208, -68], "900 K": [-649, -451, -258, -96]}, "seebeck_coefficient_with_scattering_by_density_of_states_microvolt_per_K": {"300 K": [-452, -259, -95, -18], "600 K": [-544, -347, -161, -36], "900 K": [-596, -398, -206, -54]}, "seebeck_coefficient_by_axis_microvolt_per_K": {"a": {"300 K": [-504, -309, -132, -36], "600 K": [-596, -398, -209, -70], "900 K": [-651, -453, -259, -98]}, "c": {"300 K": [-503, -307, -131, -33], "600 K": [-594, -396, -206, -65], "900 K": [-647, -449, -255, -93]}}, "conductivity_over_relaxation_time_1e18_per_ohm_m_s": {"300 K": [0.026, 0.26, 2.5, 22], "600 K": [0.025, 0.25, 2.4, 21], "900 K": [0.023, 0.23, 2.3, 20]}, "conductivity_over_relaxation_time_by_axis_1e18_per_ohm_m_s": {"a": {"300 K": [0.022, 0.22, 2.2, 19], "600 K": [0.021, 0.21, 2.1, 19], "900 K": [0.021, 0.21, 2.0, 18]}, "c": {"300 K": [0.033, 0.32, 3.2, 26], "600 K": [0.031, 0.31, 3.0, 26], "900 K": [0.029, 0.29, 2.9, 25]}}, "fermi_level_above_the_conduction_band_bottom_eV": {"300 K": [-0.09, -0.02, 0.06, 0.3], "600 K": [-0.23, -0.11, 0.03, 0.3], "900 K": [-0.39, -0.21, -0.02, 0.28]}, "conductivity_mass_in_electron_masses": {"300 K": [1.1, 1.1, 1.1, 1.3], "600 K": [1.1, 1.1, 1.2, 1.3], "900 K": [1.2, 1.2, 1.2, 1.4]}, "seebeck_mass_in_electron_masses": {"300 K": [1.1, 1.1, 1.1, 1.2], "600 K": [1.1, 1.1, 1.1, 1.2], "900 K": [1.1, 1.1, 1.1, 1.1]}, "highest_power_factor_over_relaxation_time_1e10_W_per_m_K2_s": {"300 K": 4.3, "600 K": 12, "900 K": 21}, "doping_at_that_power_factor_per_cm3": {"300 K": 1e+20, "600 K": 3e+20, "900 K": 5e+20}, "seebeck_coefficient_at_that_power_factor_microvolt_per_K": {"300 K": -132, "600 K": -136, "900 K": -140}, "gap_of_these_bands_eV": 4.16}, "structure": {"origin_choice": 2, "cell": {"a": 6.78, "c": 6.118}, "sites": [["Sc", "4a", 0, 0.75, 0.125], ["V", "4b", 0, 0.25, 0.375], ["O", "16h", 0, 0.0571, 0.197]], "relaxed_in": "r²SCAN", "starting_structure": "a measured one from the Crystallography Open Database"}, "ground_state": {"method": "r²SCAN", "program": "dft", "energy_above_hull_meV_per_atom": 0, "magnetic_order": "none"}, "notes_on_the_results": {"notes": ["The bands are r²SCAN's, corrected by a fit to HSE06's own levels at 47 k-points. Near the edges the fit misses a point that is left out of it by about 2 meV, on average.", "The bands have a gap of 4.16 eV, against a gap of 3.02 eV in r²SCAN with spin–orbit coupling.", "Within 0.3 eV of their bottom, the conduction bands have minima at Γ (one valley)."]}, "run_times": {"this_property": ["r²SCAN+SOC single point with band energies, 2 runs (12 atoms, 4×4×4 k-mesh): 20 s (bands at 36 k-points) and 32 s (bands at 69 k-points) on 16 vCPUs (Intel Xeon).", "r²SCAN+SOC single point with band energies (12 atoms, 4×4×4 k-mesh, bands at 6 k-points): 57 s on 4 vCPUs (Intel Xeon).", "Gaussian-process model of a hybrid's correction to the bands, 3 runs: 1 to 2 s each on 4 vCPUs (AMD EPYC), summing to 5 s.", "HSE06+SOC single point with band energies, 2 runs (12 atoms, 3×3×3 k-mesh, light settings): 6.2 min (bands at 23 k-points) and 8.4 min (bands at 18 k-points) on 16 vCPUs (AMD EPYC).", "BoltzTraP2, band interpolation and Boltzmann transport (12 atoms, 11 bands, 81 irreducible k-points): 11 s on 4 vCPUs (AMD EPYC).", "BoltzTraP2, band interpolation and search for valleys (12 atoms, 11 bands, 81 irreducible k-points): 3 s on 4 vCPUs (AMD EPYC).", "Together these used 4.2 vCPU-hours."]}}